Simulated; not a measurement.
{"formula": "C22H34Co2N2O20", "space_group": "P-1", "property": "surface energy and band edges", "of": {"face": "(1 0 0)", "termination": "O (out of CO), with half a plane of H at 0.33 Å, O at 0.41 Å, CO at 0.71 Å, half a plane of H at 1.25 Å, H at 1.37 Å, C (out of CO) at 1.59 Å and C at 1.80 Å beneath it as cut"}, "method": {"name": "r²SCAN+rVV10 on a slab, with HSE06 for the band edges that are marked so", "program": "dft", "known_error": "Magnets with a gap are untested, and on ten faces of other crystals ionisation energies were on average 0.8 eV too low in r²SCAN and 0.4 eV off in HSE06, and up to 1.7 and 1.1 too low."}, "notes": ["The slab was started in the crystal's magnetic order, and no other was tried at the face.", "Layers, chains or molecules can stay where the learned potential left them, with forces under the limit, so the outer atoms' moves are unsure.", "The moments are sizes, for each element's outermost atoms, however deep those lie. Each is within a sphere whose radius is about 0.4 of its atom's shortest bond, so a change in that bond at the face changes the value by that alone.", "The cut isn't flat, but goes round some atoms.", "The cut breaks only hydrogen bonds, 5.9 H···O (1.63 to 1.70 Å) per nm², for the two new faces together.", "The slab's atoms weren't shaken in DFT, so any distortion that orders the orbitals at the face may have been missed. In our tests with a U on six faces whose ions have a choice of orbitals, shaking lowered two surface energies, by 12 and 23%.", "The slab is bare and stoichiometric. A learned potential (PET-OMat) chose its cut and starting positions, from which r²SCAN+rVV10 relaxed it, with its middle held. A reconstruction may have been missed.", "The remaining notes are on the crystal's structure and ground state.", "Without a U, the gap in r²SCAN+rVV10 of a compound with moments on an open d shell can be several times too narrow.", "r²SCAN+rVV10 can choose the wrong magnetic order, or give one to a crystal that really has none."], "caution": "Some of these results are doubtful; see the notes after them.", "values": {"surface_energy_J_per_m2": 0.34, "ionisation_energy_eV": 5.75, "electron_affinity_eV": 4.06, "ionisation_energy_hse06_eV": 7.3, "electron_affinity_hse06_eV": 3.51, "gap_at_face_eV": 1.69, "tensile_surface_stress_averaged_over_directions_N_per_m": 0.1, "outer_atoms_move_out_from_slab_middle_A": {"O": -0.81}, "moment_within_spheres_of_topmost_atoms_μB": {"Co": 2.58}, "their_moment_within_spheres_in_the_crystal_μB": {"Co": 2.59}}, "structure": {"cell": {"a": 6.998, "b": 10.378, "c": 10.466, "alpha": 111.11, "beta": 102.1, "gamma": 89.98}, "sites": [["N", "2i", 0.0184, 0.1439, 0.5186], ["H", "2i", 0.0413, 0.7739, 0.506], ["H", "2i", 0.0893, 0.9916, 0.6898], ["H", "2i", 0.0864, 0.3338, 0.8249], ["H", "2i", 0.1343, 0.8269, 0.3207], ["H", "2i", 0.1559, 0.1791, 0.5886], ["H", "2i", 0.1573, 0.0761, 0.349], ["H", "2i", 0.1616, 0.2959, 0.3073], ["H", "2i", 0.2636, 0.9329, 0.493], ["H", "2i", 0.2649, 0.8332, 0.9059], ["H", "2i", 0.2675, 0.681, 0.6481], ["H", "2i", 0.2917, 0.334, 0.4647], ["H", "2i", 0.3188, 0.977, 0.899], ["H", "2i", 0.3245, 0.6509, 0.4972], ["H", "2i", 0.3291, 0.4446, 0.2653], ["H", "2i", 0.4107, 0.7252, 0.0619], ["H", "2i", 0.4278, 0.9748, 0.1335], ["H", "2i", 0.4378, 0.0901, 0.7691], ["Co", "1a", 0, 0, 0], ["Co", "1g", 0, 0.5, 0.5], ["C", "2i", 0.0493, 0.0341, 0.388], ["C", "2i", 0.1215, 0.9086, 0.4184], ["C", "2i", 0.1197, 0.2358, 0.0307], ["C", "2i", 0.1671, 0.4073, 0.9241], ["C", "2i", 0.1978, 0.3737, 0.0435], ["C", "2i", 0.2081, 0.5656, 0.7992], ["C", "2i", 0.2402, 0.5345, 0.9305], ["C", "2i", 0.3017, 0.4694, 0.1715], ["C", "2i", 0.347, 0.6285, 0.058], ["C", "2i", 0.3774, 0.5969, 0.1791], ["C", "2i", 0.4938, 0.3081, 0.6855], ["O", "2i", 0.0245, 0.1521, 0.913], ["O", "2i", 0.1078, 0.4756, 0.6884], ["O", "2i", 0.148, 0.1988, 0.1363], ["O", "2i", 0.163, 0.3419, 0.4078], ["O", "2i", 0.2155, 0.66, 0.5458], ["O", "2i", 0.2598, 0.9348, 0.9551], ["O", "2i", 0.2844, 0.679, 0.8056], ["O", "2i", 0.3889, 0.2104, 0.688], ["O", "2i", 0.4495, 0.0089, 0.7965], ["O", "2i", 0.4924, 0.3337, 0.5761]], "relaxed_in": "r²SCAN+rVV10", "starting_structure": "a measured one from the Crystallography Open Database", "slab": {"atoms": 240, "thickness_A": 20.5, "surface_cell": {"a": 10.47, "b": 10.38, "gamma": 68.9}}}, "ground_state": {"method": "r²SCAN+rVV10", "program": "dft", "energy_above_hull_meV_per_atom": 109, "magnetic_order": "ferromagnetic", "kind_of_order_is_decided_in_this_method": false}, "notes_on_the_results": {"notes": ["Relaxing moves O atoms by up to 2.1 Å, so the values are of a face that has rearranged, and may no longer end as it was cut.", "The surface stress isn't converged with thickness: a thinner slab gives -0.2 N/m.", "Another cut of this face gives 0.34 J/m².", "The remaining notes are on the crystal's structure and ground state.", "The magnetic order is undecided, since the lowest states are too close to rank with confidence."]}, "run_times": {"this_property": ["The learned potential PET-OMat, first guess at the structure, which DFT may not use (80 atoms): 53 s on 4 vCPUs (AMD EPYC).", "The learned potential PET-OMat, screening and relaxations of candidate slabs, 8 runs: from 8 s (at most 96 atoms) to 21 min (at most 200 atoms, 8 faces) on 16 vCPUs, summing to 54 min.", "r²SCAN+rVV10 relaxation in a fixed cell, 8 runs (spin-polarised, cell with vacuum): from 3.0 min (160 atoms, 4 k-points, 13 steps) to 12 min (160 atoms, 18 k-points, 14 steps) on 16 vCPUs, summing to 47 min.", "r²SCAN+rVV10 relaxation in a fixed cell (240 atoms, 18 k-points, spin-polarised, cell with vacuum, 13 steps): 23 min on 32 vCPUs (Intel Xeon).", "r²SCAN+rVV10 single point, 25 runs (spin-polarised): from 18 s (80 atoms, 20 k-points) to 44 min (240 atoms, 30 k-points, cell with vacuum) on 16 vCPUs, summing to 3.2 h.", "r²SCAN+rVV10 single point (240 atoms, 30 k-points, spin-polarised, cell with vacuum): 25 min on 32 vCPUs (Intel Xeon).", "r²SCAN+rVV10 single point with band energies, 5 runs (spin-polarised): from 12 s (80 atoms, 12 k-points, bands at 1 k-point) to 39 min (240 atoms, 32 k-points, bands at 17 k-points, cell with vacuum) on 16 vCPUs, summing to 53 min.", "HSE06 single point with band energies (80 atoms, 12 k-points, bands at 2 k-points, spin-polarised): 1.7 min on 32 vCPUs (Intel Xeon).", "HSE06 single point, 3 runs (160 atoms, 4 k-points, spin-polarised, cell with vacuum): 7.7 to 21 min each on 16 vCPUs, summing to 38 min.", "HSE06 single point (160 atoms, 6 k-points, spin-polarised, cell with vacuum): 15 min on 32 vCPUs (Intel Xeon).", "Together these used 138 vCPU-hours.", "These runs were for 7 cuts of its faces together."]}}